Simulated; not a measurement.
{"formula": "CrAu12Zn3", "space_group": "P4/mmm", "property": "Bader charges", "method": {"name": "r²SCAN, with Bader's analysis of the density", "program": "our DFT code", "known_error": "In our tests on over 100 crystals, our DFT code's and VASP's mean charges of an element differed by 0.01 e in the median, and by about 0.3 e at most, in perchlorates, where our DFT code's match a calculation with all the electrons."}, "notes": ["Sites are numbered by element in the order of the structure's list, and are given only where an element's atoms differ by 0.05 e or more.", "A Bader charge is not an oxidation state: in a salt it's usually smaller, and in an alloy it also counts how the atoms share the space.", "Our own script averages the atoms' charges, and gives any maximum of the density on a bond between two like atoms of a non-metal or metalloid to those atoms.", "Electrons between the atoms, as in an electride, count as an atom's unless the density has a maximum there.", "The values leave out spin–orbit coupling.", "The remaining notes are on the crystal's structure and ground state.", "r²SCAN puts the magnetic metals Cr, Fe and Co too low in energy beside many of their compounds, so one that has been made can seem unstable, most of all where that element is among its competing phases.", "r²SCAN can give a metal moments that are too large, or that the real one lacks, and can choose the wrong order."], "caution": "The crystal's structure or ground state is in some doubt; see the notes after the results.", "values": {"mean_charges_e": {"Cr": 1.0, "Au": -0.26, "Zn": 0.7}, "charges_of_unlike_sites_e": {"Au1": -0.34, "Au2": -0.23, "Au3": -0.23, "Au4": -0.28, "Au5": -0.23}, "mean_basin_volumes_Å3": {"Cr": 11.4, "Au": 18.5, "Zn": 11.6}}, "structure": {"cell": {"a": 4.06, "c": 16.272}, "sites": [["Cr", "1a", 0, 0, 0], ["Au", "1c", 0.5, 0.5, 0], ["Au", "1d", 0.5, 0.5, 0.5], ["Au", "2h", 0.5, 0.5, 0.2515], ["Au", "4i", 0, 0.5, 0.1266], ["Au", "4i", 0, 0.5, 0.3756], ["Zn", "1b", 0, 0, 0.5], ["Zn", "2g", 0, 0, 0.25]], "relaxed_in": "r²SCAN", "starting_structure": "a calculated one from the Alexandria database"}, "ground_state": {"method": "r²SCAN", "program": "our DFT code", "energy_above_hull_meV_per_atom": 31, "magnetic_order": "ferromagnetic", "kind_of_order_is_decided_in_this_method": false}, "notes_on_the_results": {"notes": ["The remaining notes are on the crystal's structure and ground state.", "The magnetic order is undecided, since the lowest states are too close to rank with confidence."]}, "run_times": {"this_property": ["Our DFT code, r²SCAN single point with Bader charges (16 atoms, 1,024 k-points, spin-polarised): 2.2 min on 16 vCPUs (Intel Xeon)."]}}